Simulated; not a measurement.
{"formula": "MnPd3Ag", "space_group": "P2_1/m", "property": "plasma frequency and Fermi velocity", "method": {"name": "r²SCAN", "program": "The DFT code and BoltzTraP2 26.3.1", "known_error": "In our tests on 28 metals, its plasma frequencies missed the measured ones by 13% in the median and were mostly too high, most of all in the magnets Fe and FeSn, at 1.7 and 2.6 times the measured."}, "notes": ["BoltzTraP2 interpolated the bands from 10680 irreducible k-points. The sums over the Fermi surface are at 300 K, without spin–orbit coupling. The plasma frequency is Drude's, unscreened. All electrons are taken to have one mean free path λ, which isn't calculated. Correlations that make electrons heavier are left out.", "These are the figures of the magnetic order that is given, and can change much with that order.", "The remaining notes are on the crystal's structure and ground state.", "A non-collinear magnetic order, of which none was calculated, may be lower.", "r²SCAN can give a metal moments that are too large, or that the real one lacks, and can choose the wrong order."], "structure": {"cell": {"a": 4.853, "b": 4.542, "c": 7.39, "beta": 109.11}, "sites": [["Mn", "2e", 0.2378, 0.25, 0.3074], ["Pd", "2e", 0.0299, 0.25, 0.8991], ["Pd", "2e", 0.4338, 0.25, 0.695], ["Pd", "2e", 0.8347, 0.25, 0.4986], ["Ag", "2e", 0.634, 0.25, 0.1007]], "relaxed_in": "r²SCAN", "starting_structure": "a calculated one from the Alexandria database"}, "values": {"plasma_frequency_eV": 3.93, "rms_fermi_velocity_1e5_m_per_s": 5.09, "resistivity_times_mean_free_path_1e-16_ohm_m2": 17.9, "lowest_plasma_frequency_eV": 3.48, "highest_plasma_frequency_eV": 4.38, "resistivity_times_mean_free_path_along_best_axis_1e-16_ohm_m2": 16.1, "resistivity_times_mean_free_path_along_worst_axis_1e-16_ohm_m2": 20.5}, "ground_state": {"method": "r²SCAN", "program": "dft", "energy_above_hull_meV_per_atom": 43, "magnetic_order": "antiferromagnetic"}, "notes_on_the_results": {"notes": ["The plasma frequency is 4.38 eV along b, 3.88 at 2° from c and 3.48 at 2° from the normal to the bc plane, with a root mean square of 3.93. On their own k-mesh, these sums have 0.35 states per eV and atom at the Fermi level.", "The resistivity times λ is 16.1 × 10⁻¹⁶ Ω m² along b, 17.5 at 3° from c and 20.5 at 3° from the normal to the bc plane, with a harmonic mean of 17.9."]}, "run_times": {"this_property": ["r²SCAN single point with band energies, 75 runs (20 atoms, 280 k-points, spin-polarised): from 57 s (bands at 75 k-points) to 6.0 min (bands at 267 k-points) on 16 vCPUs, summing to 2.4 h.", "BoltzTraP2, band interpolation and Boltzmann transport, 4 runs (20 atoms, 16 bands): from 9 s (75 irreducible k-points) to 21 s (1,376 irreducible k-points) on 4 vCPUs (AMD EPYC), summing to 48 s.", "BoltzTraP2, band interpolation and Boltzmann transport, 2 runs (20 atoms, 16 bands): 38 s (3,861 irreducible k-points) and 6.3 min (10,680 irreducible k-points) on 32 vCPUs (AMD EPYC).", "Together these used 42 vCPU-hours."]}}